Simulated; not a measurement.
{"formula": "CaHf5N6", "space_group": "C2/m", "property": "plasma frequency and Fermi velocity", "method": {"name": "r²SCAN", "program": "The DFT code and BoltzTraP2 26.3.1", "known_error": "In our tests on 28 metals, its plasma frequencies missed the measured ones by 13% in the median and were mostly too high, most of all in the magnets Fe and FeSn, at 1.7 and 2.6 times the measured."}, "notes": ["BoltzTraP2 interpolated the bands from 1106 irreducible k-points. The sums over the Fermi surface are at 300 K, without spin–orbit coupling. The plasma frequency is Drude's, unscreened. All electrons are taken to have one mean free path λ, which isn't calculated. Correlations that make electrons heavier are left out."], "structure": {"cell": {"a": 5.588, "b": 9.673, "c": 5.596, "beta": 109.45}, "sites": [["Ca", "2a", 0, 0, 0], ["Hf", "2d", 0, 0.5, 0.5], ["Hf", "4g", 0, 0.3345, 0], ["Hf", "4h", 0, 0.1632, 0.5], ["N", "4i", 0.2593, 0, 0.7465], ["N", "8j", 0.2413, 0.3282, 0.7403]], "relaxed_in": "r²SCAN", "starting_structure": "a calculated one from the Alexandria database"}, "values": {"plasma_frequency_eV": 5.96, "rms_fermi_velocity_1e5_m_per_s": 8.27, "resistivity_times_mean_free_path_1e-16_ohm_m2": 12.1, "lowest_plasma_frequency_eV": 5.3, "highest_plasma_frequency_eV": 6.6, "resistivity_times_mean_free_path_along_best_axis_1e-16_ohm_m2": 10.2, "resistivity_times_mean_free_path_along_worst_axis_1e-16_ohm_m2": 14.7}, "ground_state": {"method": "r²SCAN", "program": "dft", "energy_above_hull_meV_per_atom": 28, "magnetic_order": "none"}, "notes_on_the_results": {"notes": ["The plasma frequency is 6.60 eV at 7° from [101], 5.90 along b and 5.30 at 7° from [10−1], with a root mean square of 5.96. On their own k-mesh, these sums have 0.24 states per eV and atom at the Fermi level.", "The resistivity times λ is 10.2 × 10⁻¹⁶ Ω m² at 9° from [101], 12.3 along b and 14.7 at 9° from [10−1], with a harmonic mean of 12.1."]}, "run_times": {"this_property": ["r²SCAN single point with band energies, 5 runs (12 atoms, 288 k-points): from 15 s (bands at 159 k-points) to 34 s (bands at 1,106 k-points) on 16 vCPUs (AMD EPYC), summing to 2.0 min.", "BoltzTraP2, band interpolation and Boltzmann transport, 3 runs (12 atoms): from 13 s (5 bands, 159 irreducible k-points) to 23 s (6 bands, 1,106 irreducible k-points) on 4 vCPUs (AMD EPYC), summing to 51 s.", "Together these used 35 vCPU-minutes."]}}